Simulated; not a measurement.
{"formula": "YbPdP", "space_group": "I4_1md", "property": "magnetic ground state among collinear orders", "method": {"name": "r²SCAN", "program": "dft", "known_error": "On compounds of Ce, Yb and the actinides in our tests, it told rightly whether a magnet has a net moment or is an antiferromagnet in 29 of 41, and gave moments to 30 of 43 that have no magnetic order. Its competing phases and elements may have used any of our builds. Put on one zero, their energies agreed within 0.13 meV per atom in nine of ten, but about one magnetic run in fifty ended in another state."}, "notes": ["The moments are spins alone, and a site's is that within a sphere whose radius is about 0.4 of its atom's shortest bond.", "The values with spin–orbit coupling rest on a further run, with no atom moved and the spins started along c. All the others leave it out.", "r²SCAN binds trivalent Yb too weakly, by about 0.6 eV for each Yb atom beyond its usual error, and divalent YbCl₂ by 0.4, in our tests against measurement.", "r²SCAN puts ytterbium's filled 4f states too high, which often closes a gap."], "caution": "Some of these results are doubtful; see the notes after them.", "values": {"magnetic_order": "antiferromagnetic", "kind_of_order_is_decided_in_this_method": false, "net_moment_μB_per_formula_unit": 0.0, "site_moments_μB": {"Yb": [0.28, -0.28]}, "with_spin_orbit": {"sizes_of_spin_moments_μB": {"Yb": 0.14}}, "without_it_on_the_same_k_points": {"sizes_of_spin_moments_μB": {"Yb": 0.28}}, "list_of_orders": [{"order": "the ground state's order (spins opposed in half of the Yb–Yb pairs at 3.98 Å and half at 4.12 Å)", "energy_meV_per_magnetic_atom": -2.8}, {"order": "spins opposed in all of the Yb–Yb pairs at 3.98 Å and half at 4.12 Å", "energy_meV_per_magnetic_atom": -1.7}, {"order": "spins opposed in none of the Yb–Yb pairs at 3.98 Å and all at 4.12 Å", "energy_meV_per_magnetic_atom": -0.8}, {"order": "no moments", "energy_meV_per_magnetic_atom": 0}]}, "structure": {"cell": {"a": 3.978, "c": 14.476}, "sites": [["Yb", "4a", 0, 0, 0], ["Pd", "4a", 0, 0, 0.4154], ["P", "4a", 0, 0, 0.5791]], "relaxed_in": "r²SCAN", "starting_structure": "a calculated one from the Open Quantum Materials Database"}, "ground_state": {"method": "r²SCAN", "program": "dft", "energy_above_hull_meV_per_atom": 20}, "notes_on_the_results": {"notes": ["By their coarse meshes of k-points, the list's energies can be several meV off.", "The crystal lies 20 meV per atom above another structure of this formula, one built by analogy with a form of GdPdP, in space group P6_3/mmc.", "The magnetic order is undecided, since the lowest states are too close to rank with confidence. The values are for one of them. Spins are opposed in half of the Yb–Yb pairs at 3.98 Å and in half at 4.13 Å. Only some starts reach its moments, and DFT often gives such a metal moments that the real one lacks, so this one's may not be real.", "This is the lowest state found from seven collinear starts. The list's distances and energies, per Yb, are from rougher runs with fewer k-points, on the structure relaxed from parallel spins. With the two compared states relaxed and with the full k-points, this state lies 2.5 meV per Yb below parallel spins. The list leaves out further states, from +1.3 up.", "Spin–orbit coupling takes the ground state's density of states at the Fermi level from 1.14 to 2.86 per eV per atom. So large a change may come from a sharp peak, and is then unreliable.", "Its moment on Yb probably comes from its 4f states lying too high, since divalent Yb has none."]}}